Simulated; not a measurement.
{"formula": "TlPbPuBr6", "space_group": "P-31c", "property": "Bader charges", "method": {"name": "r²SCAN+U (U = 1 eV on Pu), with Bader's analysis of the density", "program": "our DFT code", "known_error": "In our tests on over 100 crystals, our DFT code's and VASP's mean charges of an element differed by 0.01 e in the median, and by about 0.3 e at most, in perchlorates, where our DFT code's match a calculation with all the electrons."}, "notes": ["A Bader charge is not an oxidation state: in a salt it's usually smaller, and in an alloy it also counts how the atoms share the space.", "Our own script averages the atoms' charges, and gives any maximum of the density on a bond between two like atoms of a non-metal or metalloid to those atoms.", "The values leave out spin–orbit coupling.", "The remaining notes are on the crystal's structure and ground state.", "With spin–orbit coupling a gap in r²SCAN+U is usually too narrow, so it needn't be nearer the real one than the gap without.", "r²SCAN+U can choose the wrong magnetic order, or give one to a crystal that really has none."], "caution": "The crystal's structure or ground state is in some doubt; see the notes after the results.", "structure": {"cell": {"a": 7.694, "c": 13.909}, "sites": [["Tl", "2b", 0, 0, 0], ["Pb", "2c", "1/3", "2/3", 0.25], ["Pu", "2d", "2/3", "1/3", 0.25], ["Br", "12i", 0.0141, 0.3702, 0.631]], "relaxed_in": "r²SCAN+U (U = 1 eV on Pu)", "starting_structure": "a calculated one from the Alexandria database"}, "values": {"mean_charges_e": {"Tl": 0.75, "Pb": 1.22, "Pu": 1.95, "Br": -0.65}, "mean_basin_volumes_Å3": {"Tl": 34.9, "Pb": 25.7, "Pu": 21.7, "Br": 43.3}}, "ground_state": {"method": "r²SCAN+U", "program": "our DFT code", "energy_above_hull_meV_per_atom": 20, "magnetic_order": "ferromagnetic", "kind_of_order_is_decided_in_this_method": false}, "notes_on_the_results": {"notes": ["The basins leave out 4% of the cell, where the density is under 0.001 electrons per bohr³.", "The remaining notes are on the crystal's structure and ground state.", "The ground state's moments on plutonium are the spins alone, without the orbital moments that spin–orbit coupling brings. The real moments on plutonium, and their order, may be quite different, or they may vanish.", "The magnetic order is undecided, since the lowest states are too close to rank with confidence. The spins lie 7.7 Å or more apart and hardly couple, so they would be paramagnetic at all but the lowest temperatures.", "The gap depends on the order: in r²SCAN+U and on the same k-points, another state, with opposed spins and no net moment, has a gap that is 0.07 eV wider.", "An order of the f orbitals shifts atoms by up to 0.02 Å, which is averaged out in the structure that is given."]}, "run_times": {"this_property": ["Our DFT code, r²SCAN+U single point with Bader charges (18 atoms, 60 k-points, spin-polarised): 79 s on 16 vCPUs (Intel Xeon)."]}}